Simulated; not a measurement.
{"formula": "CsAlCl4", "space_group": "Pnma", "property": "infrared spectrum", "method": {"name": "r²SCAN+rVV10, from the harmonic vibrations at Γ and the Born charges, with the response to a field in r²SCAN", "program": "dft", "known_error": "In our tests of r²SCAN on 200 measured infrared and Raman lines of 41 crystals, half of the frequencies were within 1.6% and nine in ten within 7%, soft ones worst, but no intensity was compared with a measurement."}, "notes": ["By symmetry, the optical modes are 11Ag + 7B1g + 11B2g + 7B3g, seen in Raman spectra alone; 10B1u + 6B2u + 10B3u, seen in infrared spectra alone; and 7Au, seen in neither.", "Only a few kinds of bond are examined in naming a mode's motion, so it may also stretch others.", "The lines are at their harmonic, transverse frequencies. Stability away from Γ wasn't calculated. Intensities are areas, averaged over directions and for a mole of the formula as it's written. A relative one has the largest as 100, and is null where symmetry forbids the line. Brackets give the direction of the field that is absorbed. Only the main shares of the kinetic energy are given.", "The remaining notes are on the crystal's structure and ground state.", "The gap of a halide in r²SCAN+rVV10 is typically 25 to 35% too narrow, by our tests."], "caution": "Some of these results are doubtful; see the notes after them.", "structure": {"cell": {"a": 11.567, "b": 6.985, "c": 9.224}, "sites": [["Cs", "4c", 0.1799, 0.25, 0.1698], ["Al", "4c", 0.0736, 0.25, 0.6935], ["Cl", "4c", 0.2226, 0.25, 0.5555], ["Cl", "4c", 0.4148, 0.25, 0.9251], ["Cl", "8d", 0.0832, 0.0032, 0.8316]], "relaxed_in": "r²SCAN+rVV10", "starting_structure": "a measured one from the Crystallography Open Database"}, "values": {"infrared_active_lines": 26, "strongest_line_cm-1": 482, "its_intensity_km_per_mol": 284, "total_intensity_km_per_mol": 989, "highest_polar_longitudinal_frequency_cm-1": 537, "lines": [{"frequency_cm-1": 18, "symmetry": "B2u (∥ b)", "relative_intensity": 3, "raman_active": false, "kinetic_energy": "Cl 75%, Cs 22%", "motion": "turns AlCl₄ groups"}, {"frequency_cm-1": 22, "symmetry": "B3u (∥ a)", "relative_intensity": 1, "raman_active": false, "kinetic_energy": "Cl 81%, Cs 18%", "motion": "turns AlCl₄ groups"}, {"frequency_cm-1": 22, "symmetry": "Au", "relative_intensity": null, "raman_active": false, "kinetic_energy": "Cs 55%, Cl 43%"}, {"frequency_cm-1": 24, "symmetry": "B3g", "relative_intensity": null, "raman_active": true, "kinetic_energy": "Cs 56%, Cl 41%"}, {"frequency_cm-1": 26, "symmetry": "Ag", "relative_intensity": null, "raman_active": true, "kinetic_energy": "Cl 72%, Cs 27%", "motion": "turns AlCl₄ groups"}, {"frequency_cm-1": 28, "symmetry": "B1u (∥ c)", "relative_intensity": 2, "raman_active": false, "kinetic_energy": "Cl 76%, Cs 19%"}, {"frequency_cm-1": 29, "symmetry": "B1g", "relative_intensity": null, "raman_active": true, "kinetic_energy": "Cs 68%, Cl 29%"}, {"frequency_cm-1": 34, "symmetry": "B2g", "relative_intensity": null, "raman_active": true, "kinetic_energy": "Cs 63%, Cl 31%"}, {"frequency_cm-1": 39, "symmetry": "Ag", "relative_intensity": null, "raman_active": true, "kinetic_energy": "Cs 55%, Cl 39%"}, {"frequency_cm-1": 44, "symmetry": "B1g", "relative_intensity": null, "raman_active": true, "kinetic_energy": "Cl 92%", "motion": "turns AlCl₄ groups"}, {"frequency_cm-1": 45, "symmetry": "Au", "relative_intensity": null, "raman_active": false, "kinetic_energy": "Cl 64%, Cs 29%"}, {"frequency_cm-1": 48, "symmetry": "Ag", "relative_intensity": null, "raman_active": true, "kinetic_energy": "Cs 84%, Cl 15%"}, {"frequency_cm-1": 49, "symmetry": "B3g", "relative_intensity": null, "raman_active": true, "kinetic_energy": "Cl 53%, Cs 39%"}, {"frequency_cm-1": 50, "symmetry": "B3u (∥ a)", "relative_intensity": 0, "raman_active": false, "kinetic_energy": "Cs 80%, Cl 17%"}, {"frequency_cm-1": 50, "symmetry": "B2g", "relative_intensity": null, "raman_active": true, "kinetic_energy": "Cl 86%", "motion": "turns AlCl₄ groups"}, {"frequency_cm-1": 55, "symmetry": "Au", "relative_intensity": null, "raman_active": false, "kinetic_energy": "Cl 97%", "motion": "turns AlCl₄ groups"}, {"frequency_cm-1": 58, "symmetry": "B3g", "relative_intensity": null, "raman_active": true, "kinetic_energy": "Cl 95%", "motion": "turns AlCl₄ groups"}, {"frequency_cm-1": 61, "symmetry": "B1u (∥ c)", "relative_intensity": 0, "raman_active": false, "kinetic_energy": "Cs 88%"}, {"frequency_cm-1": 62, "symmetry": "B2u (∥ b)", "relative_intensity": 3, "raman_active": false, "kinetic_energy": "Cl 83%, Cs 16%", "motion": "turns AlCl₄ groups"}, {"frequency_cm-1": 64, "symmetry": "B1g", "relative_intensity": null, "raman_active": true, "kinetic_energy": "Cl 66%, Cs 28%"}, {"frequency_cm-1": 65, "symmetry": "B3u (∥ a)", "relative_intensity": 0, "raman_active": false, "kinetic_energy": "Cl 76%", "motion": "shifts AlCl₄ groups"}, {"frequency_cm-1": 65, "symmetry": "Au", "relative_intensity": null, "raman_active": false, "kinetic_energy": "Cl 83%", "motion": "turns AlCl₄ groups"}, {"frequency_cm-1": 66, "symmetry": "B2g", "relative_intensity": null, "raman_active": true, "kinetic_energy": "Cs 77%, Cl 20%"}, {"frequency_cm-1": 69, "symmetry": "Ag", "relative_intensity": null, "raman_active": true, "kinetic_energy": "Cl 74%, Al 15%", "motion": "shifts AlCl₄ groups"}, {"frequency_cm-1": 70, "symmetry": "B1u (∥ c)", "relative_intensity": 5, "raman_active": false, "kinetic_energy": "Cl 48%, Cs 42%"}, {"frequency_cm-1": 73, "symmetry": "B3g", "relative_intensity": null, "raman_active": true, "kinetic_energy": "Cl 96%", "motion": "turns AlCl₄ groups"}, {"frequency_cm-1": 73, "symmetry": "B1g", "relative_intensity": null, "raman_active": true, "kinetic_energy": "Cl 96%", "motion": "turns AlCl₄ groups"}, {"frequency_cm-1": 75, "symmetry": "B2g", "relative_intensity": null, "raman_active": true, "kinetic_energy": "Cl 49%, Cs 42%"}, {"frequency_cm-1": 76, "symmetry": "B2u (∥ b)", "relative_intensity": 3, "raman_active": false, "kinetic_energy": "Cl 80%, Cs 17%", "motion": "turns AlCl₄ groups"}, {"frequency_cm-1": 84, "symmetry": "B2g", "relative_intensity": null, "raman_active": true, "kinetic_energy": "Cl 84%", "motion": "shifts AlCl₄ groups"}, {"frequency_cm-1": 86, "symmetry": "B1u (∥ c)", "relative_intensity": 0, "raman_active": false, "kinetic_energy": "Cl 85%"}, {"frequency_cm-1": 88, "symmetry": "B3u (∥ a)", "relative_intensity": 7, "raman_active": false, "kinetic_energy": "Cl 47%, Cs 46%"}, {"frequency_cm-1": 98, "symmetry": "Ag", "relative_intensity": null, "raman_active": true, "kinetic_energy": "Cl 66%, Cs 23%"}, {"frequency_cm-1": 123, "symmetry": "B1u (∥ c)", "relative_intensity": 0, "raman_active": false, "kinetic_energy": "Cl 98%", "motion": "bends AlCl₄ groups"}, {"frequency_cm-1": 125, "symmetry": "B2g", "relative_intensity": null, "raman_active": true, "kinetic_energy": "Cl 95%", "motion": "bends AlCl₄ groups"}, {"frequency_cm-1": 126, "symmetry": "Ag", "relative_intensity": null, "raman_active": true, "kinetic_energy": "Cl 99%", "motion": "bends AlCl₄ groups"}, {"frequency_cm-1": 127, "symmetry": "B2u (∥ b)", "relative_intensity": 0, "raman_active": false, "kinetic_energy": "Cl 100%", "motion": "bends AlCl₄ groups"}, {"frequency_cm-1": 129, "symmetry": "B3u (∥ a)", "relative_intensity": 0, "raman_active": false, "kinetic_energy": "Cl 99%", "motion": "bends AlCl₄ groups"}, {"frequency_cm-1": 130, "symmetry": "B3g", "relative_intensity": null, "raman_active": true, "kinetic_energy": "Cl 99%", "motion": "bends AlCl₄ groups"}, {"frequency_cm-1": 134, "symmetry": "B1g", "relative_intensity": null, "raman_active": true, "kinetic_energy": "Cl 100%", "motion": "bends AlCl₄ groups"}, {"frequency_cm-1": 134, "symmetry": "Au", "relative_intensity": null, "raman_active": false, "kinetic_energy": "Cl 98%", "motion": "bends AlCl₄ groups"}, {"frequency_cm-1": 168, "symmetry": "Au", "relative_intensity": null, "raman_active": false, "kinetic_energy": "Cl 80%, Al 20%", "motion": "bends AlCl₄ groups"}, {"frequency_cm-1": 172, "symmetry": "B2u (∥ b)", "relative_intensity": 7, "raman_active": false, "kinetic_energy": "Cl 81%, Al 19%", "motion": "bends AlCl₄ groups"}, {"frequency_cm-1": 177, "symmetry": "B1g", "relative_intensity": null, "raman_active": true, "kinetic_energy": "Cl 82%, Al 18%", "motion": "bends AlCl₄ groups"}, {"frequency_cm-1": 177, "symmetry": "Ag", "relative_intensity": null, "raman_active": true, "kinetic_energy": "Cl 84%, Al 16%", "motion": "bends AlCl₄ groups"}, {"frequency_cm-1": 178, "symmetry": "B1u (∥ c)", "relative_intensity": 6, "raman_active": false, "kinetic_energy": "Cl 82%, Al 17%", "motion": "bends AlCl₄ groups"}, {"frequency_cm-1": 179, "symmetry": "B3g", "relative_intensity": null, "raman_active": true, "kinetic_energy": "Cl 82%, Al 17%", "motion": "bends AlCl₄ groups"}, {"frequency_cm-1": 181, "symmetry": "B3u (∥ a)", "relative_intensity": 0, "raman_active": false, "kinetic_energy": "Cl 80%, Al 20%", "motion": "bends AlCl₄ groups"}, {"frequency_cm-1": 185, "symmetry": "B2g", "relative_intensity": null, "raman_active": true, "kinetic_energy": "Cl 83%, Al 16%", "motion": "bends AlCl₄ groups"}, {"frequency_cm-1": 186, "symmetry": "B3u (∥ a)", "relative_intensity": 8, "raman_active": false, "kinetic_energy": "Cl 83%, Al 17%", "motion": "bends AlCl₄ groups"}, {"frequency_cm-1": 187, "symmetry": "Ag", "relative_intensity": null, "raman_active": true, "kinetic_energy": "Cl 83%, Al 17%", "motion": "bends AlCl₄ groups"}, {"frequency_cm-1": 188, "symmetry": "B1u (∥ c)", "relative_intensity": 0, "raman_active": false, "kinetic_energy": "Cl 86%", "motion": "bends AlCl₄ groups"}, {"frequency_cm-1": 191, "symmetry": "B2g", "relative_intensity": null, "raman_active": true, "kinetic_energy": "Cl 86%", "motion": "bends AlCl₄ groups"}, {"frequency_cm-1": 351, "symmetry": "B3u (∥ a)", "relative_intensity": 0, "raman_active": false, "kinetic_energy": "Cl 100%", "motion": "stretches Al–Cl symmetrically"}, {"frequency_cm-1": 352, "symmetry": "B2g", "relative_intensity": null, "raman_active": true, "kinetic_energy": "Cl 100%", "motion": "stretches Al–Cl symmetrically"}, {"frequency_cm-1": 356, "symmetry": "Ag", "relative_intensity": null, "raman_active": true, "kinetic_energy": "Cl 100%", "motion": "stretches Al–Cl symmetrically"}, {"frequency_cm-1": 356, "symmetry": "B1u (∥ c)", "relative_intensity": 0, "raman_active": false, "kinetic_energy": "Cl 100%", "motion": "stretches Al–Cl symmetrically"}, {"frequency_cm-1": 481, "symmetry": "Au", "relative_intensity": null, "raman_active": false, "kinetic_energy": "Al 65%, Cl 35%", "motion": "stretches Al–Cl antisymmetrically"}, {"frequency_cm-1": 482, "symmetry": "B2u (∥ b)", "relative_intensity": 100, "raman_active": false, "kinetic_energy": "Al 66%, Cl 34%", "motion": "stretches Al–Cl antisymmetrically"}, {"frequency_cm-1": 488, "symmetry": "B1g", "relative_intensity": null, "raman_active": true, "kinetic_energy": "Al 65%, Cl 35%", "motion": "stretches Al–Cl antisymmetrically"}, {"frequency_cm-1": 490, "symmetry": "B1u (∥ c)", "relative_intensity": 96, "raman_active": false, "kinetic_energy": "Al 66%, Cl 34%", "motion": "stretches Al–Cl antisymmetrically"}, {"frequency_cm-1": 490, "symmetry": "B3g", "relative_intensity": null, "raman_active": true, "kinetic_energy": "Al 66%, Cl 34%", "motion": "stretches Al–Cl antisymmetrically"}, {"frequency_cm-1": 491, "symmetry": "Ag", "relative_intensity": null, "raman_active": true, "kinetic_energy": "Al 65%, Cl 35%", "motion": "stretches Al–Cl antisymmetrically"}, {"frequency_cm-1": 497, "symmetry": "B3u (∥ a)", "relative_intensity": 10, "raman_active": false, "kinetic_energy": "Al 65%, Cl 35%", "motion": "stretches Al–Cl antisymmetrically"}, {"frequency_cm-1": 506, "symmetry": "Ag", "relative_intensity": null, "raman_active": true, "kinetic_energy": "Al 67%, Cl 33%", "motion": "stretches Al–Cl antisymmetrically"}, {"frequency_cm-1": 507, "symmetry": "B3u (∥ a)", "relative_intensity": 91, "raman_active": false, "kinetic_energy": "Al 66%, Cl 34%", "motion": "stretches Al–Cl antisymmetrically"}, {"frequency_cm-1": 511, "symmetry": "B2g", "relative_intensity": null, "raman_active": true, "kinetic_energy": "Al 67%, Cl 33%", "motion": "stretches Al–Cl antisymmetrically"}, {"frequency_cm-1": 518, "symmetry": "B2g", "relative_intensity": null, "raman_active": true, "kinetic_energy": "Al 66%, Cl 34%", "motion": "stretches Al–Cl antisymmetrically"}, {"frequency_cm-1": 528, "symmetry": "B1u (∥ c)", "relative_intensity": 3, "raman_active": false, "kinetic_energy": "Al 67%, Cl 33%", "motion": "stretches Al–Cl antisymmetrically"}]}, "ground_state": {"method": "r²SCAN+rVV10", "program": "dft", "energy_above_hull_meV_per_atom": 0, "magnetic_order": "none"}, "notes_on_the_results": {"notes": ["The second strongest line, at 490 cm⁻¹, is 96% as strong as the strongest, so a small error could make them change places.", "The Born charges, as means over directions and each element's atoms, are 1.33 for Cs, 2.39 for Al and −0.93 for Cl. A line's dipole needn't follow from the mean Born charges, since their principal values run from −1.54 to −0.59 for Cl.", "The polar mode at 18 cm⁻¹ is so soft that a small error in the forces would move it far.", "The lowest vibration at Γ, at 18 cm⁻¹, is too near zero to tell whether the crystal would distort."]}, "run_times": {"this_property": ["r²SCAN+rVV10 finite-difference Γ-point phonons with their ground state (24 atoms, 18 k-points): 1.9 min on 16 vCPUs (AMD EPYC).", "r²SCAN DFPT permittivity and Born charges with their ground state (24 atoms, 18 k-points, further k-points of its own for the field's response): 21 s on 16 vCPUs (AMD EPYC).", "Together these used 36 vCPU-minutes."]}}